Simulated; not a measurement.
{"formula": "Y6SiTe5", "space_group": "C2/m", "property": "orbital make-up of the electronic states", "method": {"name": "r²SCAN+rVV10, with Löwdin's projections of the states", "program": "our DFT code", "known_error": "In our tests on 61 crystals, our DFT code and VASP agreed within 0.05 eV on a centre and 1 point on a share nine times in ten, but another choice of orbitals often changes a share by 10 to 60% of itself, and typically moves a centre by 0.1 eV, or by 0.3 for an early metal's d and 0.7 for a metal's p."}, "notes": ["Our DFT code projects the states on free atoms' orbitals, made orthogonal by Löwdin's method, and our own script averages over energy, so counts and shares are approximate.", "A shell's centre is the mean energy of the middle 80% of its filled states, over all its element's atoms, and its marks are the means around their 10% and 90% points. Its count includes its share of the bonds, so a formally empty shell has one too.", "Energies are from the Fermi level, and states are counted down to −17 eV. A shell may have gaps between its marks, so its centre is a mean and needn't be a level. Weight in a distant band can pull a mark far out, and the centre too.", "Densities of states are of both spins, and are converged to about 5%, except beside narrow peaks and in dips. Those at the Fermi level are averaged over about 0.1 eV, so beside a steep edge they take in its tail.", "The rest of the states lies in shells that aren't named, such as most elements' outer s, or in no orbital, as between the atoms. Most metals' empty p shells aren't projected on, so their neighbours' counts and shares take in part of that weight.", "The d shell of Y is wide enough to take in part of the neighbours' states, so its weight in the filled states and at the Fermi level can be too high.", "These states are calculated without spin–orbit coupling, which would split Te 5p."], "values": {"filled_shells": {"Y 4d": {"electrons_per_atom": 2.2, "centre_eV": null, "lower_mark_eV": null, "upper_mark_eV": -0.3}, "Si 3p": {"electrons_per_atom": 3.2, "centre_eV": -2.29, "lower_mark_eV": -3.6, "upper_mark_eV": -2.0}, "Te 5s": {"electrons_per_atom": 1.6, "centre_eV": -12.64, "lower_mark_eV": -13.0, "upper_mark_eV": -12.3}, "Te 5p": {"electrons_per_atom": 4.6, "centre_eV": -4.3, "lower_mark_eV": -5.5, "upper_mark_eV": -3.1}}, "states_at_the_fermi_level_per_eV_per_atom": 0.48, "mean_states_per_eV_per_atom_in_ranges_from_the_fermi_level": {"−1.5 to 0 eV": 0.22, "−0.3 to 0 eV": 0.47, "0 to 0.3 eV": 0.46, "0 to 1.5 eV": 0.65}, "shares_at_the_fermi_level_percent": {"Y 4d": 87, "Te 5p": 6, "Si 3p": 1, "the rest": 6}, "states_at_the_fermi_level_per_eV_per_atom_of_its_element": {"Y 4d": 0.83, "Si 3p": 0.051, "Te 5s": 0.004, "Te 5p": 0.069}}, "structure": {"cell": {"a": 7.488, "b": 12.948, "c": 7.473, "beta": 109.44}, "sites": [["Y", "4i", 0.2235, 0, 0.7641], ["Y", "8j", 0.2281, 0.1523, 0.2299], ["Si", "2a", 0, 0, 0], ["Te", "2d", 0, 0.5, 0.5], ["Te", "4g", 0, 0.3352, 0], ["Te", "4h", 0, 0.1756, 0.5]], "relaxed_in": "r²SCAN+rVV10", "starting_structure": "a calculated one from the Alexandria database"}, "ground_state": {"method": "r²SCAN+rVV10", "program": "our DFT code", "energy_above_hull_meV_per_atom": 0, "magnetic_order": "none"}, "notes_on_the_results": {"notes": ["Part of Y 4d lies far down, among the s bands, which pull its lower mark down to −8.6 eV, and can pull its centre too, which comes out at −3.14 eV, so neither is given as a value.", "Within 1.5 eV of the Fermi level the density of states, per eV and atom and averaged over about 0.1 eV, is highest (1.15) at the upper end of that range. Unaveraged, it is under 0.002, as in a gap or a very light band, from about −1.67 to −1.42 eV."]}, "run_times": {"this_property": ["Our DFT code, r²SCAN+rVV10 single point with density of states (12 atoms, 180 k-points, 1,210-point k-mesh for the density of states): 59 s on 16 vCPUs (AMD EPYC)."]}}